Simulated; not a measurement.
{"formula": "K2Se", "space_group": "Fm-3m", "property": "electronic permittivity and Born charges", "method": {"name": "HSE06 perturbation theory, with the ions held, on the structure from r²SCAN+rVV10", "program": "dft", "known_error": "In our tests of HSE06 on 19 crystals without moments, the electronic permittivity was typically 2% from the measured one, and at worst 35% too low."}, "notes": ["The indices and the reflectance, at normal incidence, hold well below the gap and above the vibrations, and the polarisability is by Clausius and Mossotti's relation.", "The structure's stability wasn't tested in HSE06.", "The remaining notes are on the crystal's structure and ground state.", "The gap in r²SCAN+rVV10 is typically 20 to 30% too narrow, by our tests."], "structure": {"cell": {"a": 7.628}, "sites": [["K", "8c", 0.25, 0.25, 0.25], ["Se", "4a", 0, 0, 0]], "relaxed_in": "r²SCAN+rVV10", "starting_structure": "a measured one from the Crystallography Open Database"}, "values": {"electronic_permittivity": 3.02, "refractive_index": 1.74, "principal_refractive_indices": [1.739, 1.739, 1.739], "birefringence": 0.0, "reflectance_below_the_gap": 0.073, "electronic_polarisability_Å3_per_formula_unit": 10.7, "electronic_permittivity_tensor": [[3.02, 0, 0], [0, 3.02, 0], [0, 0, 3.02]], "born_charges_e": [{"site": "K", "mean": 0.96}, {"site": "Se", "mean": -1.92}]}, "ground_state": {"method": "r²SCAN+rVV10", "program": "dft", "energy_above_hull_meV_per_atom": 0, "magnetic_order": "none"}, "run_times": {"this_property": ["HSE06 single point (3 atoms, 4×4×4 k-mesh): 6 s on 16 vCPUs (AMD EPYC).", "HSE06 DFPT permittivity and Born charges with their ground state (3 atoms, 4×4×4 k-mesh, further k-points of its own for the field's response): 21 s on 16 vCPUs (AMD EPYC).", "Together these used 7.2 vCPU-minutes."]}}